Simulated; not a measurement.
{"formula": "ZnInON", "space_group": "Pca2_1", "property": "shifts of the vibrations at Γ with pressure", "method": {"name": "harmonic modes at Γ, from force constants by perturbation theory in r²SCAN, in cells with 2% less and more volume, with the shape and atoms relaxed", "program": "The DFT code, with our own scripts for the modes and their slopes", "known_error": "In our tests on 14 insulators without moments, half of 62 measured slopes, all under 10 cm⁻¹ per GPa, were met within 0.4, and nine in ten within 1.1."}, "notes": ["A Grüneisen parameter is −d ln ν/d ln V, and a slope is that times the frequency over the bulk modulus, both at zero pressure and 0 K.", "In our tests, two codes' Grüneisen parameters differed by up to 0.15 for lines above 170 cm⁻¹, and mostly by up to 0.4 for those from 90 to 150, and none under 90 was compared. For a line near 90 cm⁻¹ that pressure softens fast, they were −5.9 and −4.4.", "Polar modes are taken at their transverse frequencies.", "The remaining notes are on the crystal's structure and ground state.", "The gap of an oxide of Zn, Cd, In or tetravalent Sn in r²SCAN is often half the real one."], "values": {"highest_mode_slope_cm-1_per_GPa": 5.2, "highest_mode_gruneisen_parameter": 1.19, "least_gruneisen_parameter_of_modes_from_50_cm-1": -1.3, "modes": [{"frequency_cm-1": 85, "symmetry": "B1", "allowed_in": "Raman and infrared", "gruneisen_parameter": -1.3, "slope_cm-1_per_GPa": -0.8, "kinetic_energy_and_motion": "In 60%, Zn 30%"}, {"frequency_cm-1": 90, "symmetry": "A2", "allowed_in": "Raman", "gruneisen_parameter": -0.7, "slope_cm-1_per_GPa": -0.4, "kinetic_energy_and_motion": "In 61%, Zn 29%"}, {"frequency_cm-1": 92, "symmetry": "A1", "allowed_in": "Raman and infrared", "gruneisen_parameter": -0.7, "slope_cm-1_per_GPa": -0.5, "kinetic_energy_and_motion": "In 56%, Zn 34%"}, {"frequency_cm-1": 115, "symmetry": "B2", "allowed_in": "Raman and infrared", "gruneisen_parameter": 0.2, "slope_cm-1_per_GPa": 0.2, "kinetic_energy_and_motion": "In 54%, Zn 39%"}, {"frequency_cm-1": 116, "symmetry": "A1", "allowed_in": "Raman and infrared", "gruneisen_parameter": 0.1, "slope_cm-1_per_GPa": 0.1, "kinetic_energy_and_motion": "Zn 56%, In 37%"}, {"frequency_cm-1": 120, "symmetry": "A2", "allowed_in": "Raman", "gruneisen_parameter": 0.3, "slope_cm-1_per_GPa": 0.2, "kinetic_energy_and_motion": "In 51%, Zn 42%"}, {"frequency_cm-1": 123, "symmetry": "B1", "allowed_in": "Raman and infrared", "gruneisen_parameter": -0.1, "slope_cm-1_per_GPa": -0.1, "kinetic_energy_and_motion": "Zn 58%, In 34%"}, {"frequency_cm-1": 123, "symmetry": "A2", "allowed_in": "Raman", "gruneisen_parameter": -0.1, "slope_cm-1_per_GPa": 0.0, "kinetic_energy_and_motion": "In 53%, Zn 39%"}, {"frequency_cm-1": 129, "symmetry": "A1", "allowed_in": "Raman and infrared", "gruneisen_parameter": -0.2, "slope_cm-1_per_GPa": -0.2, "kinetic_energy_and_motion": "In 59%, Zn 33%"}, {"frequency_cm-1": 155, "symmetry": "B2", "allowed_in": "Raman and infrared", "gruneisen_parameter": 0.6, "slope_cm-1_per_GPa": 0.7, "kinetic_energy_and_motion": "Zn 58%, In 38%"}, {"frequency_cm-1": 157, "symmetry": "A2", "allowed_in": "Raman", "gruneisen_parameter": 0.6, "slope_cm-1_per_GPa": 0.7, "kinetic_energy_and_motion": "Zn 55%, In 41%"}, {"frequency_cm-1": 157, "symmetry": "A1", "allowed_in": "Raman and infrared", "gruneisen_parameter": 0.5, "slope_cm-1_per_GPa": 0.5, "kinetic_energy_and_motion": "Zn 55%, In 40%"}, {"frequency_cm-1": 158, "symmetry": "B1", "allowed_in": "Raman and infrared", "gruneisen_parameter": 0.5, "slope_cm-1_per_GPa": 0.6, "kinetic_energy_and_motion": "In 50%, Zn 46%"}, {"frequency_cm-1": 158, "symmetry": "B2", "allowed_in": "Raman and infrared", "gruneisen_parameter": 0.5, "slope_cm-1_per_GPa": 0.6, "kinetic_energy_and_motion": "In 60%, Zn 35%"}, {"frequency_cm-1": 203, "symmetry": "B2", "allowed_in": "Raman and infrared", "gruneisen_parameter": 0.98, "slope_cm-1_per_GPa": 1.5, "kinetic_energy_and_motion": "Zn 59%, In 35%"}, {"frequency_cm-1": 204, "symmetry": "A1", "allowed_in": "Raman and infrared", "gruneisen_parameter": 1.15, "slope_cm-1_per_GPa": 1.7, "kinetic_energy_and_motion": "Zn 65%, In 29%"}, {"frequency_cm-1": 217, "symmetry": "A2", "allowed_in": "Raman", "gruneisen_parameter": 1.01, "slope_cm-1_per_GPa": 1.6, "kinetic_energy_and_motion": "Zn 67%, In 30%"}, {"frequency_cm-1": 219, "symmetry": "B1", "allowed_in": "Raman and infrared", "gruneisen_parameter": 1.32, "slope_cm-1_per_GPa": 2.1, "kinetic_energy_and_motion": "Zn 67%, In 32%"}, {"frequency_cm-1": 220, "symmetry": "A2", "allowed_in": "Raman", "gruneisen_parameter": 1.1, "slope_cm-1_per_GPa": 1.8, "kinetic_energy_and_motion": "Zn 52%, In 47%"}, {"frequency_cm-1": 232, "symmetry": "B2", "allowed_in": "Raman and infrared", "gruneisen_parameter": 1.37, "slope_cm-1_per_GPa": 2.3, "kinetic_energy_and_motion": "Zn 60%, In 39%"}, {"frequency_cm-1": 235, "symmetry": "B1", "allowed_in": "Raman and infrared", "gruneisen_parameter": 1.05, "slope_cm-1_per_GPa": 1.8, "kinetic_energy_and_motion": "In 51%, Zn 49%"}, {"frequency_cm-1": 337, "symmetry": "A1", "allowed_in": "Raman and infrared", "gruneisen_parameter": 3.01, "slope_cm-1_per_GPa": 7.4, "kinetic_energy_and_motion": "O 84%; stretches Zn–O"}, {"frequency_cm-1": 377, "symmetry": "B1", "allowed_in": "Raman and infrared", "gruneisen_parameter": 2.42, "slope_cm-1_per_GPa": 6.7, "kinetic_energy_and_motion": "O 83%; stretches Zn–O"}, {"frequency_cm-1": 391, "symmetry": "B2", "allowed_in": "Raman and infrared", "gruneisen_parameter": 2.54, "slope_cm-1_per_GPa": 7.3, "kinetic_energy_and_motion": "O 92%; stretches Zn–O"}, {"frequency_cm-1": 392, "symmetry": "A2", "allowed_in": "Raman", "gruneisen_parameter": 2.53, "slope_cm-1_per_GPa": 7.2, "kinetic_energy_and_motion": "O 92%; stretches Zn–O"}, {"frequency_cm-1": 401, "symmetry": "A1", "allowed_in": "Raman and infrared", "gruneisen_parameter": 2.32, "slope_cm-1_per_GPa": 6.8, "kinetic_energy_and_motion": "O 87%; stretches Zn–O"}, {"frequency_cm-1": 413, "symmetry": "B2", "allowed_in": "Raman and infrared", "gruneisen_parameter": 1.74, "slope_cm-1_per_GPa": 5.2, "kinetic_energy_and_motion": "O 76%; stretches Zn–O"}, {"frequency_cm-1": 432, "symmetry": "A2", "allowed_in": "Raman", "gruneisen_parameter": 1.6, "slope_cm-1_per_GPa": 5.1, "kinetic_energy_and_motion": "O 86%"}, {"frequency_cm-1": 436, "symmetry": "B1", "allowed_in": "Raman and infrared", "gruneisen_parameter": 1.66, "slope_cm-1_per_GPa": 5.3, "kinetic_energy_and_motion": "O 86%"}, {"frequency_cm-1": 448, "symmetry": "A2", "allowed_in": "Raman", "gruneisen_parameter": 1.96, "slope_cm-1_per_GPa": 6.4, "kinetic_energy_and_motion": "O 90%; stretches Zn–O"}, {"frequency_cm-1": 452, "symmetry": "B1", "allowed_in": "Raman and infrared", "gruneisen_parameter": 1.92, "slope_cm-1_per_GPa": 6.3, "kinetic_energy_and_motion": "O 96%; stretches Zn–O"}, {"frequency_cm-1": 469, "symmetry": "A1", "allowed_in": "Raman and infrared", "gruneisen_parameter": 1.49, "slope_cm-1_per_GPa": 5.1, "kinetic_energy_and_motion": "O 87%"}, {"frequency_cm-1": 471, "symmetry": "B2", "allowed_in": "Raman and infrared", "gruneisen_parameter": 1.69, "slope_cm-1_per_GPa": 5.8, "kinetic_energy_and_motion": "O 92%; stretches Zn–O"}, {"frequency_cm-1": 494, "symmetry": "A1", "allowed_in": "Raman and infrared", "gruneisen_parameter": 1.0, "slope_cm-1_per_GPa": 3.6, "kinetic_energy_and_motion": "N 88%"}, {"frequency_cm-1": 521, "symmetry": "B1", "allowed_in": "Raman and infrared", "gruneisen_parameter": 1.17, "slope_cm-1_per_GPa": 4.4, "kinetic_energy_and_motion": "N 88%"}, {"frequency_cm-1": 545, "symmetry": "B2", "allowed_in": "Raman and infrared", "gruneisen_parameter": 0.98, "slope_cm-1_per_GPa": 3.9, "kinetic_energy_and_motion": "N 92%"}, {"frequency_cm-1": 545, "symmetry": "A2", "allowed_in": "Raman", "gruneisen_parameter": 0.96, "slope_cm-1_per_GPa": 3.8, "kinetic_energy_and_motion": "N 93%"}, {"frequency_cm-1": 546, "symmetry": "A1", "allowed_in": "Raman and infrared", "gruneisen_parameter": 1.17, "slope_cm-1_per_GPa": 4.7, "kinetic_energy_and_motion": "N 89%"}, {"frequency_cm-1": 564, "symmetry": "A2", "allowed_in": "Raman", "gruneisen_parameter": 1.32, "slope_cm-1_per_GPa": 5.4, "kinetic_energy_and_motion": "N 89%"}, {"frequency_cm-1": 568, "symmetry": "B1", "allowed_in": "Raman and infrared", "gruneisen_parameter": 1.31, "slope_cm-1_per_GPa": 5.4, "kinetic_energy_and_motion": "N 89%; stretches Zn–N"}, {"frequency_cm-1": 578, "symmetry": "A2", "allowed_in": "Raman", "gruneisen_parameter": 1.16, "slope_cm-1_per_GPa": 4.9, "kinetic_energy_and_motion": "N 90%"}, {"frequency_cm-1": 581, "symmetry": "B2", "allowed_in": "Raman and infrared", "gruneisen_parameter": 1.16, "slope_cm-1_per_GPa": 4.9, "kinetic_energy_and_motion": "N 85%"}, {"frequency_cm-1": 590, "symmetry": "B1", "allowed_in": "Raman and infrared", "gruneisen_parameter": 1.0, "slope_cm-1_per_GPa": 4.3, "kinetic_energy_and_motion": "N 94%"}, {"frequency_cm-1": 596, "symmetry": "A1", "allowed_in": "Raman and infrared", "gruneisen_parameter": 1.32, "slope_cm-1_per_GPa": 5.7, "kinetic_energy_and_motion": "N 89%; stretches Zn–N"}, {"frequency_cm-1": 599, "symmetry": "B2", "allowed_in": "Raman and infrared", "gruneisen_parameter": 1.19, "slope_cm-1_per_GPa": 5.2, "kinetic_energy_and_motion": "N 90%; stretches Zn–N"}], "bulk_modulus_GPa": 137, "percent_change_of_axes_for_1_percent_of_volume": {"a": 0.35, "b": 0.26, "c": 0.39}}, "structure": {"cell": {"a": 5.875, "b": 6.817, "c": 5.464}, "sites": [["Zn", "4a", 0.0842, 0.1222, 0], ["In", "4a", 0.0801, 0.6324, 0.0019], ["O", "4a", 0.0925, 0.1096, 0.6263], ["N", "4a", 0.0721, 0.6387, 0.6116]], "relaxed_in": "r²SCAN", "starting_structure": "a calculated one from the Open Quantum Materials Database"}, "ground_state": {"method": "r²SCAN", "program": "dft", "energy_above_hull_meV_per_atom": 33, "magnetic_order": "none"}, "notes_on_the_results": {"notes": ["A separate calculation of its harmonic spectrum, by frozen waves, found no imaginary mode at its own wavevectors."]}, "run_times": {"this_property": ["r²SCAN relaxation in a fixed cell, 6 runs (16 atoms, 200 k-points): from 15 s (1 step) to 29 s (5 steps) on 16 vCPUs (AMD EPYC), summing to 2.2 min.", "r²SCAN DFPT Γ-point phonons with their ground state, 3 runs (16 atoms, 200 k-points): 1.9 to 3.1 min each on 16 vCPUs (Intel Xeon), summing to 7.7 min.", "Together these used 2.6 vCPU-hours."]}}